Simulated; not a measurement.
{"formula": "K2CuCrS4", "space_group": "Fddd", "property": "magnetic ground state among collinear orders", "method": {"name": "r²SCAN+rVV10", "program": "dft", "known_error": "On metals of V to Ni other than oxides and halides in our tests, it told rightly whether a magnet has a net moment or is an antiferromagnet in 82 of 96, made strong magnets' net moments 14% too large on average, and gave moments to 13 of 22 that have no magnetic order. Its competing phases and elements may have used any of our builds. Put on one zero, their energies agreed within 0.13 meV per atom in nine of ten, but about one magnetic run in fifty ended in another state."}, "notes": ["The moments are spins alone, and a site's is that within a sphere whose radius is about 0.4 of its atom's shortest bond.", "The polarisation is averaged over about 0.1 eV.", "Without a U, r²SCAN+rVV10 can turn an insulating sulfide or selenide with moments into a metal, as r²SCAN did GaV₄S₈ in our tests, though most such metals had no gap in HSE06 either.", "r²SCAN+rVV10 can give a metal moments that are too large, or that the real one lacks, and can choose the wrong order."], "caution": "Some of these results are doubtful; see the notes after them.", "structure": {"origin_choice": 2, "cell": {"a": 5.391, "b": 12.635, "c": 22.126}, "sites": [["K", "16g", 0.125, 0.125, 0.4452], ["Cu", "8a", 0.125, 0.125, 0.125], ["Cr", "8b", 0.125, 0.125, 0.625], ["S", "32h", 0.1057, 0.2762, 0.9302]], "relaxed_in": "r²SCAN+rVV10", "starting_structure": "a calculated one, made by putting other elements into a structure from the Materials Project or the Crystallography Open Database and relaxing it with the learned potential PET-OMat"}, "values": {"magnetic_order": "ferromagnetic", "kind_of_order_is_decided_in_this_method": false, "net_moment_μB_per_formula_unit": 1.0, "magnetisation_T": 0.062, "site_moments_μB": {"Cu": -0.09, "Cr": 1.19, "S": -0.05}, "spin_polarisation_at_fermi_level_percent": 100, "whole_band_gap_of_the_insulating_spin_eV": 1.76, "list_of_orders": [{"order": "parallel spins", "energy_meV_per_magnetic_atom": 0}, {"order": "spins opposed in none of the Cr–Cr pairs at 5.39 Å, half at 6.51 Å and none at 6.87 Å", "energy_meV_per_magnetic_atom": 3.1}, {"order": "spins opposed in none of the Cr–Cr pairs at 5.39 Å, all at 6.51 Å and none at 6.87 Å", "energy_meV_per_magnetic_atom": 6.1}, {"order": "spins opposed in none of the Cr–Cr pairs at 5.39 Å, 1/4 at 6.51 Å and half at 6.87 Å", "energy_meV_per_magnetic_atom": 8.3}, {"order": "spins opposed in all of the Cr–Cr pairs at 5.39 Å, 3/4 at 6.51 Å and half at 6.87 Å", "energy_meV_per_magnetic_atom": 17.9}]}, "ground_state": {"method": "r²SCAN+rVV10", "program": "dft", "energy_above_hull_meV_per_atom": 44}, "notes_on_the_results": {"notes": ["By their coarse meshes of k-points, the list's energies can be several meV off.", "The magnetic order is undecided, since the lowest states are too close to rank with confidence. One of them has opposed spins and no net moment, and the values are for another.", "This is the lowest state found from 13 collinear starts. The list's distances and energies, per Cr, are from rougher runs with fewer k-points, on the structure relaxed from parallel spins. With the full k-points, and relaxed only where that promised a gain, the best other state lies 3.0 meV per Cr higher. The list leaves out further states, from +18.8 up.", "It is a half-metal, with its gap in the minority spin."]}}